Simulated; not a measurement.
{"material": "amorphous SiO₂/largely crystalline HfO₂ with an oxide layer of 75% Lu and 25% V", "family": "dipole layers between amorphous silica and largely crystalline hafnia", "design": {"dopant": "Lu", "codopant": "V", "share": 25}, "added_cations_1e14_per_cm2": {"Lu": 5.44, "V": 1.81}, "method": "Learned potentials made this structure. NEP89 quenched the two films, and PET-MAD relaxed them, and then, with every mass set to 25 u, melted the middle of the stack at 5000 K, held it at 3200 K for 4.5 ps, cooled it to 1400 K in 9 ps and then to 100 K, and relaxed it. r²SCAN at 500 eV (PAW, Γ point, dipole correction) then relaxed it for up to 12 steps, towards 0.12 eV/Å. Atoms tagged 0 stayed where the potentials put them, and those tagged 2 moved as one body. The undoped stacks' and crystalline oxides' values were calculated beforehand in the DFT code, with the same PAW files. A threshold shift is the vacuum step of a blank, which is the same stack with a layer of HfO₂, less this stack's.", "check_against_measurements": "This method missed its check: for six elements, differences between mean shifts were 0.32 V off, where 0.25 was allowed and predicting no change gives 0.44. That supports a large change's direction, and not its size. The other quantities are unchecked. No measured shift was compared for Lu. No measured shift was compared for V.", "limits": "There is no silicon channel, gate metal or fixed charge, and the layer was put at the interface by hand. The potentials have no explicit long-range electrostatics. PET-MAD's energies favour large dipoles more than r²SCAN's do, so it probably exaggerates differences between layers. The slab's free faces can set its gap. The melt's height is fixed by an assumed volume for each oxide, which the added thickness mostly repeats.", "note": "This is one small glass. Its step scatters from glass to glass by 0.6 to 1.2 V, depending on the layer, so only the mean of many is a prediction. A state's shares are as the DFT code divides it among the atoms, and another division would give other shares.", "zero_of_the_shifts": "The blank only adds HfO₂ to HfO₂, which should shift nothing, yet its vacuum step lies 0.26 ± 0.05 V from that of the stack with no layer, for an unknown cause. So the zero of these shifts is unsure by about that much, and those from the blank were mostly more negative than the measured ones. This layer's mean shift is negative from the blank and positive from the stack with no layer, so the calculation doesn't show which way it moves a threshold.", "threshold_shift_of_all_cells_V": {"mean": -0.107, "standard_error": 0.081, "cells": 127, "mean_from_the_stack_with_no_layer": 0.166}, "r2SCAN": {"vacuum_step_hafnia_less_silica_eV": -0.395, "slab_gap_eV": 1.841, "highest_filled_state_shares": {"O": 0.95, "Si": 0.0, "Hf": 0.05, "Lu": 0.0, "V": 0.0}, "lowest_empty_state_shares": {"O": 0.29, "Si": 0.0, "Hf": 0.01, "Lu": 0.01, "V": 0.68}, "threshold_shift_V": -1.02, "largest_force_left_eV_per_angstrom": 0.111, "dopants": {"Lu": {"effective_coordination_number": 4.74, "oxygen_bond_angstrom": 2.172, "share_of_its_oxygens_on_Si": 0.5, "share_of_its_oxygens_on_Hf": 0.5}, "V": {"effective_coordination_number": 3.83, "oxygen_bond_angstrom": 1.705, "share_of_its_oxygens_on_Si": 0.25, "share_of_its_oxygens_on_Hf": 0.5}}, "Si_O_Si_bridges": 39, "oxygens_on_one_Si": 17, "O_O_bonds": 0}, "structure_from_the_learned_potentials": {"cell_angstrom": [10.5, 10.5, 29.0], "elements": "O O O O O Si Si O Si Si Si O Si Si O O O Si O Si Si O O Si Si Si O O O O O Si O O O O O O O O Si O O O Si O O O O O O O O Si O O O Si Si O Si Si Si O Si O Si O O O O O Hf O O O Hf O Hf O O O O O O O Hf O O O Hf Hf O O O O Hf O O O O O O Hf Hf O Hf O Hf O O Hf O O Hf Hf O O Hf O Hf O Hf O Hf O Hf O O Hf O Hf O O Hf O O O O O O O Hf Hf Lu O O O O O O O O O V O Lu Lu Lu Lu O Lu O O O V", "tags": "1010110000001111001011010011000100110011101000010101110010110100101101102112222212121122122122212121111111122221112221122112111222121212212112111111111111111111111111", "positions_angstrom": [[9.088, 7.679, 10.592], [6.463, 9.793, 5.117], [8.18, 2.452, 14.164], [7.145, 3.904, 5.498], [10.207, 4.378, 17.646], [8.886, 0.716, 9.876], [5.062, 9.721, 5.955], [4.737, 3.018, 6.041], [2.286, 0.317, 6.035], [1.471, 7.931, 7.304], [6.609, 5.971, 8.39], [3.157, 4.156, 7.771], [2.895, 5.696, 11.641], [9.882, 2.649, 14.324], [1.004, 8.03, 8.916], [4.227, 6.584, 11.508], [5.326, 6.929, 8.016], [5.747, 4.28, 6.233], [1.736, 6.268, 12.656], [3.699, 2.698, 7.231], [10.398, 8.619, 9.97], [5.954, 0.314, 12.456], [3.79, 0.089, 5.399], [4.923, 3.776, 12.481], [8.681, 3.822, 6.066], [6.807, 9.943, 8.385], [9.714, 9.915, 9.351], [4.35, 9.074, 11.406], [4.597, 8.189, 5.846], [6.177, 4.528, 7.784], [0.676, 4.201, 8.41], [4.079, 2.293, 10.013], [8.748, 3.639, 7.686], [8.982, 10.395, 5.178], [3.404, 4.403, 12.495], [6.955, 6.163, 9.943], [1.889, 9.407, 6.747], [8.011, 6.479, 7.67], [9.765, 2.123, 9.674], [7.463, 0.778, 9.039], [2.163, 4.231, 9.068], [4.516, 2.015, 8.45], [2.134, 4.659, 15.567], [9.978, 0.842, 7.394], [9.97, 1.032, 5.778], [5.452, 10.163, 7.494], [8.366, 7.775, 5.355], [2.551, 2.907, 9.928], [2.732, 6.909, 7.052], [1.287, 9.086, 13.861], [0.962, 0.732, 5.171], [5.066, 3.265, 10.906], [3.804, 0.953, 10.854], [5.038, 7.837, 12.155], [9.45, 2.54, 5.419], [2.49, 1.681, 6.908], [6.674, 7.709, 11.923], [7.912, 9.303, 5.696], [4.467, 0.065, 12.055], [6.786, 8.839, 9.598], [9.066, 6.73, 6.41], [7.428, 7.638, 10.474], [4.341, 6.862, 6.706], [4.889, 5.607, 5.801], [6.614, 0.644, 16.75], [9.337, 5.275, 5.728], [10.051, 2.845, 8.283], [3.332, 0.131, 13.237], [0.046, 7.358, 6.74], [2.321, 5.444, 10.136], [0.081, 1.702, 13.225], [7.828, 9.237, 7.33], [9.568, 9.269, 22.343], [3.012, 6.958, 15.247], [6.055, 4.782, 13.167], [0.181, 0.519, 22.063], [6.899, 7.519, 23.434], [5.748, 2.269, 23.873], [4.309, 2.267, 22.353], [2.94, 9.261, 23.816], [8.357, 6.999, 14.638], [0.496, 5.77, 23.879], [0.62, 8.948, 11.376], [5.749, 5.772, 23.873], [4.886, 7.943, 13.762], [9.212, 7.408, 17.289], [6.9, 4.02, 23.439], [2.939, 5.764, 23.827], [3.973, 5.754, 20.317], [0.181, 4.017, 22.066], [9.565, 2.269, 22.346], [2.903, 7.346, 19.589], [2.903, 0.518, 21.868], [5.428, 4.017, 22.057], [2.94, 2.26, 23.832], [5.369, 10.344, 17.526], [9.567, 5.769, 22.342], [1.334, 2.915, 19.722], [0.496, 2.266, 23.883], [10.148, 9.633, 16.152], [10.284, 1.917, 15.749], [6.413, 6.132, 18.467], [0.129, 0.727, 18.206], [6.445, 3.335, 14.795], [9.591, 7.691, 19.244], [6.492, 7.95, 16.36], [1.049, 0.918, 19.953], [5.43, 7.515, 22.048], [4.311, 5.765, 22.352], [2.906, 7.505, 21.867], [8.187, 2.273, 23.811], [6.401, 4.314, 17.766], [8.938, 9.304, 13.844], [7.506, 4.67, 15.984], [1.648, 7.514, 23.452], [1.646, 4.014, 23.459], [8.156, 4.019, 21.854], [4.48, 8.946, 19.945], [8.364, 8.704, 15.767], [8.156, 0.523, 21.854], [6.897, 0.52, 23.436], [2.253, 5.496, 18.536], [5.979, 8.018, 18.291], [8.187, 9.27, 23.804], [3.092, 3.97, 19.745], [9.603, 5.844, 20.124], [8.24, 0.389, 19.555], [2.904, 4.007, 21.875], [0.497, 9.267, 23.88], [4.313, 9.266, 22.345], [9.536, 1.959, 20.213], [1.648, 0.515, 23.454], [10.133, 4.219, 14.37], [0.184, 7.52, 22.058], [4.576, 0.433, 19.38], [5.748, 9.269, 23.866], [8.188, 5.773, 23.806], [4.123, 2.28, 20.218], [8.158, 7.517, 21.851], [7.805, 3.605, 18.843], [4.369, 4.043, 18.101], [5.426, 0.519, 22.051], [9.686, 3.932, 19.393], [3.48, 5.534, 16.942], [6.259, 6.504, 14.719], [1.08, 7.882, 19.21], [0.456, 6.727, 14.93], [9.812, 9.571, 20.216], [2.101, 0.176, 16.132], [7.635, 8.801, 19.113], [5.037, 2.586, 13.57], [2.606, 0.282, 19.045], [7.018, 10.391, 15.354], [5.115, 4.95, 15.808], [1.855, 5.933, 14.504], [6.17, 2.224, 16.48], [9.497, 5.468, 16.059], [10.209, 7.849, 13.128], [7.814, 0.464, 13.256], [1.275, 0.176, 12.511], [8.742, 0.556, 11.43], [3.075, 9.221, 14.858], [3.963, 7.366, 17.804], [7.998, 0.548, 17.56], [6.44, 0.993, 19.719], [0.486, 0.514, 16.537]]}, "structure_after_r2SCAN": {"cell_angstrom": [10.5, 10.5, 29.0], "elements": "O O O O O Si Si O Si Si Si O Si Si O O O Si O Si Si O O Si Si Si O O O O O Si O O O O O O O O Si O O O Si O O O O O O O O Si O O O Si Si O Si Si Si O Si O Si O O O O O Hf O O O Hf O Hf O O O O O O O Hf O O O Hf Hf O O O O Hf O O O O O O Hf Hf O Hf O Hf O O Hf O O Hf Hf O O Hf O Hf O Hf O Hf O Hf O O Hf O Hf O O Hf O O O O O O O Hf Hf Lu O O O O O O O O O V O Lu Lu Lu Lu O Lu O O O V", "tags": "1010110000001111001011010011000100110011101000010101110010110100101101102112222212121122122122212121111111122221112221122112111222121212212112111111111111111111111111", "positions_angstrom": [[9.115, 7.665, 10.467], [6.463, 9.793, 5.117], [8.263, 2.173, 13.918], [7.145, 3.904, 5.498], [10.23, 4.011, 17.472], [8.948, 0.68, 9.854], [5.062, 9.721, 5.955], [4.737, 3.018, 6.041], [2.286, 0.317, 6.035], [1.471, 7.931, 7.304], [6.609, 5.971, 8.39], [3.157, 4.156, 7.771], [3.005, 5.646, 11.601], [9.955, 2.39, 14.149], [1.056, 8.011, 8.912], [4.371, 6.48, 11.434], [5.326, 6.929, 8.016], [5.747, 4.28, 6.233], [1.868, 6.258, 12.603], [3.699, 2.698, 7.231], [10.437, 8.599, 9.957], [6.046, 0.382, 12.004], [3.79, 0.089, 5.399], [4.959, 3.65, 12.458], [8.681, 3.822, 6.066], [6.807, 9.943, 8.385], [9.822, 9.916, 9.306], [4.371, 8.971, 11.403], [4.597, 8.189, 5.846], [6.177, 4.528, 7.784], [0.676, 4.201, 8.41], [4.012, 2.201, 10.006], [8.748, 3.639, 7.686], [8.982, 10.395, 5.178], [3.468, 4.352, 12.486], [6.972, 6.152, 9.936], [1.889, 9.407, 6.747], [8.011, 6.479, 7.67], [9.764, 2.124, 9.674], [7.51, 0.754, 9.03], [2.164, 4.205, 9.062], [4.516, 2.015, 8.45], [2.257, 4.412, 15.334], [9.978, 0.842, 7.394], [9.97, 1.032, 5.778], [5.452, 10.163, 7.494], [8.366, 7.775, 5.355], [2.508, 2.854, 9.897], [2.732, 6.909, 7.052], [1.537, 9.001, 13.82], [0.962, 0.732, 5.171], [5.031, 3.126, 10.887], [3.643, 0.849, 10.846], [5.117, 7.745, 12.129], [9.45, 2.54, 5.419], [2.49, 1.681, 6.908], [6.755, 7.736, 11.892], [7.912, 9.303, 5.696], [4.539, -0.004, 11.958], [6.776, 8.816, 9.566], [9.066, 6.73, 6.41], [7.471, 7.634, 10.427], [4.341, 6.862, 6.706], [4.889, 5.607, 5.801], [6.466, 0.267, 16.49], [9.337, 5.275, 5.728], [10.05, 2.851, 8.29], [3.592, 0.04, 13.284], [0.046, 7.358, 6.74], [2.387, 5.407, 10.117], [0.347, 1.628, 13.047], [7.828, 9.237, 7.33], [9.594, 8.798, 22.159], [3.129, 6.777, 15.232], [6.149, 4.61, 13.084], [0.207, 0.048, 21.879], [6.925, 7.048, 23.25], [5.774, 1.798, 23.689], [4.335, 1.796, 22.17], [2.966, 8.79, 23.632], [8.382, 6.818, 14.628], [0.522, 5.299, 23.695], [0.658, 8.886, 11.371], [5.775, 5.302, 23.689], [4.976, 7.776, 13.735], [9.212, 7.116, 17.24], [6.926, 3.549, 23.255], [2.965, 5.293, 23.643], [4.006, 5.284, 20.143], [0.207, 3.546, 21.882], [9.591, 1.798, 22.162], [2.934, 6.887, 19.452], [2.929, 0.047, 21.684], [5.454, 3.546, 21.873], [2.966, 1.789, 23.648], [5.068, 10.197, 17.154], [9.593, 5.298, 22.158], [1.336, 2.443, 19.511], [0.522, 1.796, 23.699], [10.308, 9.199, 16.05], [10.203, 1.477, 15.513], [6.598, 5.634, 18.476], [-0.001, 0.418, 18.02], [6.588, 3.089, 14.654], [9.626, 7.23, 19.172], [6.525, 7.658, 16.42], [0.977, 0.416, 19.78], [5.456, 7.044, 21.864], [4.337, 5.294, 22.169], [2.932, 7.034, 21.683], [8.213, 1.802, 23.627], [6.498, 3.858, 17.648], [9.001, 9.172, 13.874], [7.59, 4.38, 15.894], [1.674, 7.044, 23.268], [1.672, 3.543, 23.275], [8.182, 3.548, 21.67], [4.53, 8.498, 19.765], [8.372, 8.53, 15.776], [8.182, 0.052, 21.67], [6.923, 0.049, 23.252], [2.288, 5.037, 18.373], [6.065, 7.47, 18.35], [8.213, 8.799, 23.62], [3.104, 3.503, 19.569], [9.644, 5.342, 19.968], [8.222, -0.078, 19.343], [2.93, 3.536, 21.691], [0.523, 8.796, 23.696], [4.339, 8.795, 22.161], [9.534, 1.481, 20.058], [1.674, 0.044, 23.27], [10.155, 3.952, 14.319], [0.21, 7.049, 21.874], [4.473, -0.012, 19.116], [5.774, 8.798, 23.682], [8.214, 5.302, 23.622], [4.104, 1.789, 20.008], [8.184, 7.046, 21.667], [7.894, 3.027, 18.637], [4.448, 3.61, 17.965], [5.452, 0.048, 21.868], [9.773, 3.454, 19.204], [3.562, 5.107, 16.828], [6.327, 6.279, 14.722], [1.104, 7.369, 19.076], [0.559, 6.503, 14.877], [9.901, 9.167, 20.011], [2.146, 0.052, 16.067], [7.664, 8.364, 19.159], [5.048, 2.449, 13.528], [2.503, -0.331, 18.889], [6.761, 10.068, 15.05], [5.216, 4.626, 15.716], [2.004, 5.796, 14.423], [6.346, 1.913, 16.311], [9.561, 5.234, 15.952], [10.4, 7.824, 13.204], [7.766, 0.19, 13.127], [1.543, 0.087, 12.426], [8.836, 0.432, 11.395], [3.322, 9.127, 14.897], [4.09, 6.872, 17.73], [7.841, -0.227, 17.25], [6.399, 0.446, 19.396], [0.498, 0.185, 16.383]]}, "run_times": ["melt and quench of 2 cells with the learned potential PET-MAD, 64 runs (166 atoms): 2,154 to 5,784 s each on 4 vCPUs (AMD EPYC, Intel Xeon).", "r²SCAN relaxation, 128 runs (166 atoms): 105 to 1,331 s each on 16 vCPUs (AMD EPYC, Intel Xeon).", "HSE06 single point, 4 runs (166 atoms): 448 to 877 s each on 16 vCPUs (AMD EPYC, Intel Xeon)."]}